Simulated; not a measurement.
{"formula": "SrCu2Sb2", "space_group": "P4/nmm", "property": "core-level shift in X-ray photoemission", "of": {"line": "Sb 3d", "reference": "antimony, in space group 166"}, "method": {"name": "r²SCAN without spin–orbit coupling, with a core electron lifted to the Fermi level on one atom in a supercell of 40 atoms, and the valence electrons relaxed (ΔSCF). Our own script subtracts the reference crystal's result", "program": "VASP 6.6.1", "known_error": "In our tests on 43 lines of metals it missed the measured shifts by 0.3 eV on average, and Pd's and Pt's in intermetallics were about 0.6 too high."}, "notes": ["The sites of Sb are numbered as the structure lists them, and a value without a site is the mean over its atoms.", "A positive shift is a higher binding energy than the reference's. The initial-state part is from the level's depth in the ground state, and the screening part is positive where the hole is screened less well than in the reference. Satellites, vibrations and surfaces are left out.", "The level's depth is from the crystal's own cell, and the screening part from two runs of the supercell with the same settings, with the hole and without. There the hole's atom is a species of its own, and the others may have softer PAW files.", "The reference was calculated at its measured structure."], "caution": "The crystal's structure or ground state is in some doubt; see the notes after the results.", "values": {"binding_energy_from_the_fermi_level_eV": 527.65, "binding_energy_shift_eV": -0.55, "initial_state_part_eV": -0.64, "screening_part_eV": 0.09, "binding_energy_from_the_fermi_level_by_site_eV": {"Sb1": 527.87, "Sb2": 527.42}, "binding_energy_shift_by_site_eV": {"Sb1": -0.33, "Sb2": -0.78}, "initial_state_part_by_site_eV": {"Sb1": -0.33, "Sb2": -0.95}, "screening_part_by_site_eV": {"Sb1": 0.0, "Sb2": 0.17}, "counted_from": "the Fermi level", "reference_counted_from": "the Fermi level"}, "structure": {"origin_choice": 2, "cell": {"a": 4.557, "c": 10.802}, "sites": [["Sr", "2c", 0.25, 0.25, 0.2372], ["Cu", "2a", 0.75, 0.25, 0], ["Cu", "2c", 0.25, 0.25, 0.6328], ["Sb", "2b", 0.75, 0.25, 0.5], ["Sb", "2c", 0.25, 0.25, 0.8707]], "relaxed_in": "r²SCAN", "starting_structure": "a calculated one from the Materials Project"}, "ground_state": {"method": "r²SCAN", "program": "our DFT code", "energy_above_hull_meV_per_atom": 0, "magnetic_order": "none"}, "notes_on_the_results": {"notes": ["The remaining notes are on the crystal's structure and ground state.", "Learned potentials relaxed some other structures of this formula and put them higher, and DFT didn't calculate them, so one may still be lower."]}, "run_times": {"this_property": ["VASP, r²SCAN ground state with its core levels, 2 runs: 48 s (2 atoms, 3,584 k-points) and 3.8 min (10 atoms, 384 k-points) on 16 vCPUs (AMD EPYC).", "VASP, r²SCAN ΔSCF core-level binding energy from a ground state and a core-hole run, 3 runs: from 2.2 min (32 atoms, 3×3×3 k-mesh) to 6.3 min (40 atoms, 36 k-points) on 16 vCPUs (AMD EPYC), summing to 14 min.", "Together these used 5.1 vCPU-hours.", "Its runs, timed or not, include those on its reference."]}}